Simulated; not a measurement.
{"pair": "H–Ga", "atomic_numbers": [1, 31], "series": ["Short-range repulsion between H and another atom", "Short-range repulsion between Ga and another atom"], "about": "The energy of two neutral atoms as they're pushed together, over that of the separate atoms in the same method. It sets how an ion scatters and slows in plasma etching, sputtering and implantation. Each value is that of the lowest electronic state found with the nuclei at rest. A real collision can be too fast to stay in that state, and can eject electrons, and in a solid the neighbours change the last few eV.", "method": "All-electron calculations in PySCF, spin-unrestricted, with scalar relativity (spin-free X2C), Gaussian nuclei, density fitting and no spin–orbit coupling. The basis is Dyall's uncontracted all-electron triple-zeta one, to which we added even-tempered diffuse functions, and d and f functions in its gaps. It has no counterpoise correction. Of the functionals, r²SCAN is the main one, and only ωB97M-V has a term for dispersion.", "search": "At each distance r²SCAN searched the spins and the numbers of filled σ, π, δ and φ orbitals, in the like double-zeta basis, with real orbitals and the symmetry C2v. It moved one electron at a time, tried the neighbouring distances' configurations and orbitals, and tried opposite spins on the two atoms. The other methods ranked up to twelve of its configurations within 2 eV of its lowest, in that basis. Its own lowest few and each of theirs were then run in the triple-zeta basis, where each method gives its lowest. They all start from r²SCAN's orbitals, so they can miss a state that it puts higher or lacks, as where Hartree–Fock would part the two spins further, or slide into another of the same symmetry. No solution's stability was tested, so one may be a saddle point, and too high. For each free atom, up to eight within 2 eV were run in every method. A d-block atom was also run from every high-spin filling of its s and d orbitals, and of their hybrids. Under about 100 eV, Hartree–Fock then made a like search of its own for the pair, and gives the lower of its two results. MP2 and CCSD(T) weren't run on that search's states.", "correlated_methods": "CCSD(T) is unrestricted MP2 in the triple-zeta basis, plus the difference between CCSD(T) and MP2 in the double-zeta one, without its highest empty orbitals. For the pair it's the lowest over the configurations that are lowest in r²SCAN, ωB97M-V or MP2. A run with an amplitude over 0.6 has broken down, and isn't counted, for the pair or for an atom. CCSD(T) also needs the same Hartree–Fock determinant in both bases. So under 100 eV it isn't given where a jump in the difference between their MP2 correlation energies suggests otherwise, as at about 0.2% of points. MP2 and CCSD(T) correlate all 32 electrons.", "formulas": "ZBL, Kr–C and Molière aren't calculations of this pair. They're the general screened Coulomb formulas that simulators of sputtering and implantation use, with the last two on Firsov's screening length, as in SDTrimSP's manual (Mutzke et al., report IPP 2019-02).", "numerical_checks": "A sample of 89 pairs was searched again, about twice as widely. Atoms with open d shells are the hardest to search, and there is one such atom in 39 of those pairs, and two in 14. Of the sample's 1845 distances, the second search was over 0.05 eV lower at 5 (at worst by 0.08 eV, for Mg–La at 2.2 Å, or 4% of its energy of 2.11 eV), and the first at 4 (at worst by 0.12 eV, for Br–Zr at 2 Å, or 7.1% of its energy of -1.67 eV). At 24 test geometries of 12 pairs, a much finer grid, exact integrals on the same density, and dropping fewer nearly dependent functions each moved r²SCAN's repulsion by at most 0.004 eV, and at most 0.7%.", "lab_check": "This sort of pair hasn't been checked against measurements, which we have only for pairs of noble gases. Pairs of noble gases missed our check against 26 curves of 14 pairs, which were fitted to the scattering of fast beams between 1954 and 1974, and mostly come from one review (Leonas, Sov. Phys. Usp. 15, 266 (1973)). At the middles of those curves, from 0.4 to 78 eV, r²SCAN's closest approach is off by a mean 5.4% (the mark was 5%, the signed mean is +3.7% and the worst 13%), CCSD(T)'s by 5.4% and the ZBL formula's by 9.7%. In its changes between pairs, of a mean 0.61 Å, r²SCAN is off by 21% (the mark was a third), with the right sign in 219 of the 222 over 0.1 Å.", "free_atoms_in_r²SCAN": {"H": {"spin": 1, "highest_filled_level_eV": -8.03}, "Ga": {"spin": 1, "highest_filled_level_eV": -3.18}}, "energies_eV": [{"distance_Å": 0.05, "r²SCAN": 6094.9, "LDA": 6095.5, "PBE0": 6095.1, "ωB97M-V": 6095.4, "Hartree–Fock": 6095.2, "MP2": 6095.1, "CCSD(T)": 6094.8, "ZBL": 6256.5, "Kr–C": 6329.1, "Molière": 6021.0}, {"distance_Å": 0.07, "r²SCAN": 3831.0, "LDA": 3831.4, "PBE0": 3831.1, "ωB97M-V": 3831.3, "Hartree–Fock": 3831.1, "MP2": 3831.0, "CCSD(T)": 3830.8, "ZBL": 3958.5, "Kr–C": 3999.3, "Molière": 3805.0}, {"distance_Å": 0.1, "r²SCAN": 2254.2, "LDA": 2254.3, "PBE0": 2254.2, "ωB97M-V": 2254.3, "Hartree–Fock": 2254.2, "MP2": 2254.2, "CCSD(T)": 2253.9, "ZBL": 2345.3, "Kr–C": 2361.4, "Molière": 2253.0}, {"distance_Å": 0.125, "r²SCAN": 1580.8, "LDA": 1580.7, "PBE0": 1580.8, "ωB97M-V": 1580.9, "Hartree–Fock": 1580.8, "MP2": 1580.8, "CCSD(T)": 1580.5, "ZBL": 1649.8, "Kr–C": 1657.1, "Molière": 1584.3}, {"distance_Å": 0.15, "r²SCAN": 1160.0, "LDA": 1159.9, "PBE0": 1160.0, "ωB97M-V": 1160.1, "Hartree–Fock": 1160.0, "MP2": 1160.1, "CCSD(T)": 1159.7, "ZBL": 1217.5, "Kr–C": 1221.4, "Molière": 1169.5}, {"distance_Å": 0.2, "r²SCAN": 672.7, "LDA": 672.8, "PBE0": 672.7, "ωB97M-V": 672.8, "Hartree–Fock": 672.5, "MP2": 672.8, "CCSD(T)": 672.4, "ZBL": 727.1, "Kr–C": 731.1, "Molière": 702.2}, {"distance_Å": 0.25, "r²SCAN": 414.0, "LDA": 414.3, "PBE0": 414.1, "ωB97M-V": 414.2, "Hartree–Fock": 413.7, "MP2": 414.1, "CCSD(T)": 413.7, "ZBL": 470.2, "Kr–C": 476.1, "Molière": 460.4}, {"distance_Å": 0.3, "r²SCAN": 267.0, "LDA": 267.4, "PBE0": 267.1, "ωB97M-V": 267.1, "Hartree–Fock": 266.7, "MP2": 267.1, "CCSD(T)": 266.7, "ZBL": 320.4, "Kr–C": 327.6, "Molière": 320.8}, {"distance_Å": 0.35, "r²SCAN": 179.8, "LDA": 180.1, "PBE0": 179.9, "ωB97M-V": 179.9, "Hartree–Fock": 179.5, "MP2": 179.9, "CCSD(T)": 179.6, "ZBL": 226.8, "Kr–C": 234.3, "Molière": 233.6}, {"distance_Å": 0.4, "r²SCAN": 125.9, "LDA": 126.1, "PBE0": 126.1, "ωB97M-V": 126.1, "Hartree–Fock": 125.9, "MP2": 126.1, "CCSD(T)": 125.8, "ZBL": 165.3, "Kr–C": 172.5, "Molière": 176.0}, {"distance_Å": 0.45, "r²SCAN": 91.29, "LDA": 91.33, "PBE0": 91.45, "ωB97M-V": 91.47, "Hartree–Fock": 91.41, "MP2": 91.44, "CCSD(T)": 91.19, "ZBL": 123.4, "Kr–C": 129.8, "Molière": 136.0}, {"distance_Å": 0.5, "r²SCAN": 68.01, "LDA": 67.93, "PBE0": 68.2, "ωB97M-V": 68.22, "Hartree–Fock": 68.36, "MP2": 68.18, "CCSD(T)": 68.0, "ZBL": 93.91, "Kr–C": 99.47, "Molière": 107.2}, {"distance_Å": 0.6, "r²SCAN": 39.8, "LDA": 39.48, "PBE0": 40.07, "ωB97M-V": 39.95, "Hartree–Fock": 40.58, "MP2": 40.01, "CCSD(T)": 39.83, "ZBL": 57.05, "Kr–C": 60.99, "Molière": 69.55}, {"distance_Å": 0.7, "r²SCAN": 23.82, "LDA": 23.29, "PBE0": 24.01, "ωB97M-V": 23.82, "Hartree–Fock": 24.97, "MP2": 23.85, "CCSD(T)": 23.78, "ZBL": 36.41, "Kr–C": 39.12, "Molière": 46.99}, {"distance_Å": 0.8, "r²SCAN": 13.86, "LDA": 13.36, "PBE0": 14.05, "ωB97M-V": 13.86, "Hartree–Fock": 15.24, "MP2": 13.88, "CCSD(T)": 13.84, "ZBL": 24.12, "Kr–C": 26.0, "Molière": 32.63}, {"distance_Å": 0.9, "r²SCAN": 7.512, "LDA": 7.068, "PBE0": 7.702, "ωB97M-V": 7.504, "Hartree–Fock": 8.814, "MP2": 7.531, "CCSD(T)": 7.486, "ZBL": 16.46, "Kr–C": 17.78, "Molière": 23.09}, {"distance_Å": 1.0, "r²SCAN": 3.442, "LDA": 3.039, "PBE0": 3.613, "ωB97M-V": 3.418, "Hartree–Fock": 4.632, "MP2": 3.459, "CCSD(T)": 3.393, "ZBL": 11.49, "Kr–C": 12.44, "Molière": 16.57}, {"distance_Å": 1.1, "r²SCAN": 0.839, "LDA": 0.467, "PBE0": 0.988, "ωB97M-V": 0.8, "Hartree–Fock": 1.924, "MP2": 0.861, "CCSD(T)": 0.77, "ZBL": 8.177, "Kr–C": 8.87, "Molière": 12.02}, {"distance_Å": 1.2, "r²SCAN": -0.805, "LDA": -1.16, "PBE0": -0.678, "ωB97M-V": -0.856, "Hartree–Fock": 0.193, "MP2": -0.774, "CCSD(T)": -0.889, "ZBL": 5.912, "Kr–C": 6.425, "Molière": 8.799}, {"distance_Å": 1.3, "r²SCAN": -1.82, "LDA": -2.167, "PBE0": -1.711, "ωB97M-V": -1.879, "Hartree–Fock": -0.886, "MP2": -1.776, "CCSD(T)": -1.911, "ZBL": 4.332, "Kr–C": 4.715, "Molière": 6.487}], "closest_approach": {"about": "The turning point of a head-on collision with that energy in the centre-of-mass frame, by interpolating each method's energies.", "values": [{"energy_eV": 1, "distance_Å": {"r²SCAN": 1.092, "LDA": 1.075, "PBE0": 1.099, "ωB97M-V": 1.091, "Hartree–Fock": 1.148, "MP2": 1.093, "CCSD(T)": 1.089, "ZBL": 1.828, "Kr–C": 1.849, "Molière": 1.952}, "formulas'_errors_in_%_of_r²SCAN's_distance": {"ZBL": 67.3, "Kr–C": 69.3, "Molière": 78.7}, "of_the_methods_but_Hartree–Fock": {"spread_in_%_of_r²SCAN's_distance": 2.2, "against_ZBL": "all stop the atoms closer together"}}, {"energy_eV": 3, "distance_Å": {"r²SCAN": 1.014, "LDA": 1.001, "PBE0": 1.02, "ωB97M-V": 1.013, "Hartree–Fock": 1.055, "MP2": 1.015, "CCSD(T)": 1.012, "ZBL": 1.423, "Kr–C": 1.452, "Molière": 1.562}, "formulas'_errors_in_%_of_r²SCAN's_distance": {"ZBL": 40.4, "Kr–C": 43.2, "Molière": 54.0}, "of_the_methods_but_Hartree–Fock": {"spread_in_%_of_r²SCAN's_distance": 1.8, "against_ZBL": "all stop the atoms closer together"}}, {"energy_eV": 10, "distance_Å": {"r²SCAN": 0.855, "LDA": 0.848, "PBE0": 0.859, "ωB97M-V": 0.855, "Hartree–Fock": 0.878, "MP2": 0.856, "CCSD(T)": 0.855, "ZBL": 1.04, "Kr–C": 1.064, "Molière": 1.159}, "formulas'_errors_in_%_of_r²SCAN's_distance": {"ZBL": 21.6, "Kr–C": 24.4, "Molière": 35.5}, "of_the_methods_but_Hartree–Fock": {"spread_in_%_of_r²SCAN's_distance": 1.3, "against_ZBL": "all stop the atoms closer together"}}, {"energy_eV": 30, "distance_Å": {"r²SCAN": 0.655, "LDA": 0.652, "PBE0": 0.657, "ωB97M-V": 0.655, "Hartree–Fock": 0.662, "MP2": 0.656, "CCSD(T)": 0.655, "ZBL": 0.746, "Kr–C": 0.764, "Molière": 0.824}, "formulas'_errors_in_%_of_r²SCAN's_distance": {"ZBL": 13.9, "Kr–C": 16.6, "Molière": 25.7}, "of_the_methods_but_Hartree–Fock": {"spread_in_%_of_r²SCAN's_distance": 0.7, "against_ZBL": "all stop the atoms closer together"}}, {"energy_eV": 100, "distance_Å": {"r²SCAN": 0.4354, "LDA": 0.4355, "PBE0": 0.4356, "ωB97M-V": 0.4356, "Hartree–Fock": 0.4354, "MP2": 0.4356, "CCSD(T)": 0.4352, "ZBL": 0.4882, "Kr–C": 0.499, "Molière": 0.515}, "formulas'_errors_in_%_of_r²SCAN's_distance": {"ZBL": 12.1, "Kr–C": 14.6, "Molière": 18.3}, "of_the_methods_but_Hartree–Fock": {"spread_in_%_of_r²SCAN's_distance": 0.1, "against_ZBL": "all stop the atoms closer together"}}, {"energy_eV": 300, "distance_Å": {"r²SCAN": 0.2862, "LDA": 0.2863, "PBE0": 0.2862, "ωB97M-V": 0.2862, "Hartree–Fock": 0.286, "MP2": 0.2862, "CCSD(T)": 0.2861, "ZBL": 0.3092, "Kr–C": 0.3127, "Molière": 0.3101}, "formulas'_errors_in_%_of_r²SCAN's_distance": {"ZBL": 8.0, "Kr–C": 9.3, "Molière": 8.3}, "of_the_methods_but_Hartree–Fock": {"spread_in_%_of_r²SCAN's_distance": 0.1, "against_ZBL": "all stop the atoms closer together"}}, {"energy_eV": 1000, "distance_Å": {"r²SCAN": 0.1628, "LDA": 0.1628, "PBE0": 0.1628, "ωB97M-V": 0.1628, "Hartree–Fock": 0.1628, "MP2": 0.1628, "CCSD(T)": 0.1628, "ZBL": 0.1679, "Kr–C": 0.1683, "Molière": 0.1642}, "formulas'_errors_in_%_of_r²SCAN's_distance": {"ZBL": 3.1, "Kr–C": 3.3, "Molière": 0.9}, "of_the_methods_but_Hartree–Fock": {"spread_in_%_of_r²SCAN's_distance": 0.0, "against_ZBL": "all stop the atoms closer together"}}, {"energy_eV": 3000, "distance_Å": {"r²SCAN": 0.0828, "LDA": 0.0828, "PBE0": 0.0828, "ωB97M-V": 0.0828, "Hartree–Fock": 0.0828, "MP2": 0.0828, "CCSD(T)": 0.0828, "ZBL": 0.0849, "Kr–C": 0.0854, "Molière": 0.0826}, "formulas'_errors_in_%_of_r²SCAN's_distance": {"ZBL": 2.5, "Kr–C": 3.1, "Molière": -0.2}, "of_the_methods_but_Hartree–Fock": {"spread_in_%_of_r²SCAN's_distance": 0.0, "against_ZBL": "all stop the atoms closer together"}}]}, "momentum_transfer_cross_section": {"about": "The classical scattering integral of 1 − cos θ over the impact area, at that energy in the centre-of-mass frame, by our own quadrature. A calculated curve counts only where it's positive, so the pair's attraction is left out. The nuclear stopping is the energy that the moving atom loses to one at rest, integrated over the impact area, and so is that area times half its loss in a head-on collision. It's for the elements' mean masses, and leaves out electronic stopping.", "values": [{"energy_eV": 100, "area_Å²": {"r²SCAN": 0.805, "LDA": 0.803, "PBE0": 0.807, "ωB97M-V": 0.807, "Hartree–Fock": 0.809, "MP2": 0.807, "CCSD(T)": 0.805, "ZBL": 1.01, "Kr–C": 1.06, "Molière": 1.18}, "formulas'_errors_in_%_of_r²SCAN's_area": {"ZBL": 25.0, "Kr–C": 31.1, "Molière": 46.3}, "nuclear_stopping": {"H on Ga": {"energy_in_the_laboratory_eV": 101, "eV_Å²": {"r²SCAN": 2.29, "ZBL": 2.87}}, "Ga on H": {"energy_in_the_laboratory_eV": 7017, "eV_Å²": {"r²SCAN": 159.0, "ZBL": 198.0}}}}, {"energy_eV": 300, "area_Å²": {"r²SCAN": 0.358, "LDA": 0.359, "PBE0": 0.359, "ωB97M-V": 0.359, "Hartree–Fock": 0.358, "MP2": 0.359, "CCSD(T)": 0.358, "ZBL": 0.433, "Kr–C": 0.448, "Molière": 0.46}, "formulas'_errors_in_%_of_r²SCAN's_area": {"ZBL": 20.7, "Kr–C": 25.0, "Molière": 28.3}, "nuclear_stopping": {"H on Ga": {"energy_in_the_laboratory_eV": 304, "eV_Å²": {"r²SCAN": 3.06, "ZBL": 3.7}}, "Ga on H": {"energy_in_the_laboratory_eV": 21051, "eV_Å²": {"r²SCAN": 212.0, "ZBL": 256.0}}}}, {"energy_eV": 1000, "area_Å²": {"r²SCAN": 0.13, "LDA": 0.13, "PBE0": 0.13, "ωB97M-V": 0.13, "Hartree–Fock": 0.13, "MP2": 0.13, "CCSD(T)": 0.13, "ZBL": 0.144, "Kr–C": 0.146, "Molière": 0.141}, "formulas'_errors_in_%_of_r²SCAN's_area": {"ZBL": 10.8, "Kr–C": 12.1, "Molière": 8.7}, "nuclear_stopping": {"H on Ga": {"energy_in_the_laboratory_eV": 1014, "eV_Å²": {"r²SCAN": 3.7, "ZBL": 4.1}}, "Ga on H": {"energy_in_the_laboratory_eV": 70170, "eV_Å²": {"r²SCAN": 256.0, "ZBL": 284.0}}}}, {"energy_eV": 3000, "area_Å²": {"r²SCAN": 0.0403, "LDA": 0.0403, "PBE0": 0.0403, "ωB97M-V": 0.0403, "Hartree–Fock": 0.0402, "MP2": 0.0403, "CCSD(T)": 0.0403, "ZBL": 0.0428, "Kr–C": 0.0431, "Molière": 0.0409}, "formulas'_errors_in_%_of_r²SCAN's_area": {"ZBL": 6.3, "Kr–C": 7.1, "Molière": 1.6}, "nuclear_stopping": {"H on Ga": {"energy_in_the_laboratory_eV": 3043, "eV_Å²": {"r²SCAN": 3.44, "ZBL": 3.66}}, "Ga on H": {"energy_in_the_laboratory_eV": 210509, "eV_Å²": {"r²SCAN": 238.0, "ZBL": 253.0}}}}]}, "electronic_states": {"about": "In r²SCAN. The screening is the energy as a share of the bare nuclei's repulsion. The spin is the excess of electrons with one spin over those with the other, or 2S. Where S² is well over S(S + 1), the determinant mixes several spin states, and its spin needn't be the true ground state's. Other methods' spins are given where their lowest configuration's differs. A dipole is positive if the second atom's end is. The next configuration's energy is over the lowest's, and is given only where one that was run lies within 1 eV. It has to differ in its numbers of σ, π, δ or φ electrons, or of doubly filled orbitals.", "values": [{"distance_Å": 0.05, "screening": 0.683, "electrons": "15 σ, 13 π, 4 δ", "spin": 2, "S²": 2.01, "highest_filled_level_eV": -4.62, "dipole_D": -0.11, "next_configuration_eV": 0.27, "starts_tried": 10}, {"distance_Å": 0.07, "screening": 0.601, "electrons": "15 σ, 13 π, 4 δ", "spin": 2, "S²": 2.01, "highest_filled_level_eV": -4.59, "dipole_D": -0.13, "next_configuration_eV": 0.27, "starts_tried": 11}, {"distance_Å": 0.1, "screening": 0.505, "electrons": "15 σ, 13 π, 4 δ", "spin": 2, "S²": 2.0, "highest_filled_level_eV": -4.57, "dipole_D": -0.11, "next_configuration_eV": 0.25, "starts_tried": 11}, {"distance_Å": 0.125, "screening": 0.443, "electrons": "15 σ, 13 π, 4 δ", "spin": 2, "S²": 2.0, "highest_filled_level_eV": -4.55, "dipole_D": -0.1, "next_configuration_eV": 0.28, "starts_tried": 11}, {"distance_Å": 0.15, "screening": 0.39, "electrons": "15 σ, 13 π, 4 δ", "spin": 2, "S²": 2.0, "highest_filled_level_eV": -4.52, "dipole_D": -0.09, "next_configuration_eV": 0.34, "starts_tried": 11}, {"distance_Å": 0.2, "screening": 0.301, "electrons": "15 σ, 13 π, 4 δ", "spin": 2, "S²": 2.0, "highest_filled_level_eV": -4.46, "dipole_D": -0.1, "next_configuration_eV": 0.47, "starts_tried": 11}, {"distance_Å": 0.25, "screening": 0.232, "electrons": "15 σ, 13 π, 4 δ", "spin": 2, "S²": 2.0, "highest_filled_level_eV": -4.43, "dipole_D": -0.12, "next_configuration_eV": 0.55, "starts_tried": 11}, {"distance_Å": 0.3, "screening": 0.179, "electrons": "15 σ, 13 π, 4 δ", "spin": 2, "S²": 2.0, "highest_filled_level_eV": -4.41, "dipole_D": -0.14, "next_configuration_eV": 0.61, "starts_tried": 11}, {"distance_Å": 0.35, "screening": 0.141, "electrons": "15 σ, 13 π, 4 δ", "spin": 2, "S²": 2.0, "highest_filled_level_eV": -4.39, "dipole_D": -0.17, "next_configuration_eV": 0.66, "starts_tried": 11}, {"distance_Å": 0.4, "screening": 0.113, "electrons": "15 σ, 13 π, 4 δ", "spin": 2, "S²": 2.0, "highest_filled_level_eV": -4.36, "dipole_D": -0.21, "next_configuration_eV": 0.71, "starts_tried": 11}, {"distance_Å": 0.45, "screening": 0.092, "electrons": "15 σ, 13 π, 4 δ", "spin": 2, "S²": 2.0, "highest_filled_level_eV": -4.32, "dipole_D": -0.26, "next_configuration_eV": 0.63, "starts_tried": 11}, {"distance_Å": 0.5, "screening": 0.0762, "electrons": "15 σ, 13 π, 4 δ", "spin": 2, "S²": 2.0, "highest_filled_level_eV": -4.25, "dipole_D": -0.31, "next_configuration_eV": 0.51, "starts_tried": 11}, {"distance_Å": 0.6, "screening": 0.0535, "electrons": "15 σ, 13 π, 4 δ", "spin": 2, "S²": 2.0, "highest_filled_level_eV": -4.1, "dipole_D": -0.39, "spin_in_other_methods": {"LDA": 0, "ωB97M-V": 0, "MP2": 0, "CCSD(T)": 0}, "next_configuration_eV": 0.2, "starts_tried": 10}, {"distance_Å": 0.7, "screening": 0.0374, "electrons": "16 σ, 12 π, 4 δ", "spin": 0, "S²": 0.0, "highest_filled_level_eV": -4.09, "dipole_D": -2.22, "spin_in_other_methods": {"Hartree–Fock": 2}, "next_configuration_eV": 0.15, "starts_tried": 9}, {"distance_Å": 0.8, "screening": 0.0248, "electrons": "16 σ, 12 π, 4 δ", "spin": 0, "S²": 0.0, "highest_filled_level_eV": -4.22, "dipole_D": -2.31, "next_configuration_eV": 0.48, "starts_tried": 7}, {"distance_Å": 0.9, "screening": 0.0151, "electrons": "16 σ, 12 π, 4 δ", "spin": 0, "S²": 0.0, "highest_filled_level_eV": -4.37, "dipole_D": -2.24, "next_configuration_eV": 0.76, "starts_tried": 7}, {"distance_Å": 1.0, "screening": 0.00771, "electrons": "16 σ, 12 π, 4 δ", "spin": 0, "S²": 0.0, "highest_filled_level_eV": -4.52, "dipole_D": -2.06, "starts_tried": 7}, {"distance_Å": 1.1, "screening": 0.00207, "electrons": "16 σ, 12 π, 4 δ", "spin": 0, "S²": 0.0, "highest_filled_level_eV": -4.67, "dipole_D": -1.79, "starts_tried": 7}, {"distance_Å": 1.2, "screening": -0.00217, "electrons": "16 σ, 12 π, 4 δ", "spin": 0, "S²": 0.0, "highest_filled_level_eV": -4.8, "dipole_D": -1.47, "starts_tried": 7}, {"distance_Å": 1.3, "screening": -0.0053, "electrons": "16 σ, 12 π, 4 δ", "spin": 0, "S²": 0.0, "highest_filled_level_eV": -4.93, "dipole_D": -1.11, "starts_tried": 7}]}, "convergence_with_the_basis": [{"distance_Å": 0.07, "r²SCAN_eV": {"double_zeta": 3832.2, "triple_zeta": 3831.0, "quadruple_zeta": 3830.8}, "triple_over_quadruple_in_%": 0.0}, {"distance_Å": 0.3, "r²SCAN_eV": {"double_zeta": 267.6, "triple_zeta": 267.0, "quadruple_zeta": 266.8}, "triple_over_quadruple_in_%": 0.1}, {"distance_Å": 0.7, "r²SCAN_eV": {"double_zeta": 23.88, "triple_zeta": 23.82, "quadruple_zeta": 23.75}, "triple_over_quadruple_in_%": 0.3}, {"distance_Å": 1.0, "r²SCAN_eV": {"double_zeta": 3.471, "triple_zeta": 3.442, "quadruple_zeta": 3.431}, "triple_over_quadruple_in_%": 0.3}], "against_VASP": {"about": "How close VASP's PAW files can come. These are other runs than those above: r²SCAN without spin and with Fermi smearing of 0.3 eV, for the pair and its atoms, so that both codes treat spin and occupations alike. The values are free energies. VASP had its PBE-made files, a cubic box of 11 Å and the stated cutoff. Its error is against PySCF with all electrons, and includes those of its frozen cores, its overlapping spheres, its cutoff and its box, and that of PySCF's basis. The box's reached 3.5% in tests with Cs, at 3 eV. VASP's error is given as a percentage only where the all-electron repulsion is over 3 eV. A null is a run that didn't converge or finish, as VASP's may not where its spheres overlap far.", "values": [{"distance_Å": 0.35, "all_electrons_eV": 179.3, "VASP_eV": {"H and Ga at 400 eV": 79.59, "H and Ga_d at 400 eV": 220.0, "H_h_GW and Ga_sv_GW at 900 eV": 281.5}, "error_in_%": {"H and Ga at 400 eV": -55.6, "H and Ga_d at 400 eV": 22.7, "H_h_GW and Ga_sv_GW at 900 eV": 57.0}}, {"distance_Å": 0.4, "all_electrons_eV": 125.4, "VASP_eV": {"H and Ga at 400 eV": 63.77, "H and Ga_d at 400 eV": 163.4, "H_h_GW and Ga_sv_GW at 900 eV": 199.6}, "error_in_%": {"H and Ga at 400 eV": -49.2, "H and Ga_d at 400 eV": 30.3, "H_h_GW and Ga_sv_GW at 900 eV": 59.1}}, {"distance_Å": 0.45, "all_electrons_eV": 90.78, "VASP_eV": {"H and Ga at 400 eV": 51.45, "H and Ga_d at 400 eV": 122.2, "H_h_GW and Ga_sv_GW at 900 eV": 142.2}, "error_in_%": {"H and Ga at 400 eV": -43.3, "H and Ga_d at 400 eV": 34.6, "H_h_GW and Ga_sv_GW at 900 eV": 56.7}}, {"distance_Å": 0.5, "all_electrons_eV": 67.45, "VASP_eV": {"H and Ga at 400 eV": 41.62, "H and Ga_d at 400 eV": 91.73, "H_h_GW and Ga_sv_GW at 900 eV": 101.6}, "error_in_%": {"H and Ga at 400 eV": -38.3, "H and Ga_d at 400 eV": 36.0, "H_h_GW and Ga_sv_GW at 900 eV": 50.7}}, {"distance_Å": 0.6, "all_electrons_eV": 39.1, "VASP_eV": {"H and Ga at 400 eV": 27.14, "H and Ga_d at 400 eV": 51.69, "H_h_GW and Ga_sv_GW at 900 eV": 52.36}, "error_in_%": {"H and Ga at 400 eV": -30.6, "H and Ga_d at 400 eV": 32.2, "H_h_GW and Ga_sv_GW at 900 eV": 33.9}}, {"distance_Å": 0.7, "all_electrons_eV": 23.04, "VASP_eV": {"H and Ga at 400 eV": 17.32, "H and Ga_d at 400 eV": 28.67, "H_h_GW and Ga_sv_GW at 900 eV": 27.32}, "error_in_%": {"H and Ga at 400 eV": -24.8, "H and Ga_d at 400 eV": 24.4, "H_h_GW and Ga_sv_GW at 900 eV": 18.6}}, {"distance_Å": 0.8, "all_electrons_eV": 13.14, "VASP_eV": {"H and Ga at 400 eV": 10.51, "H and Ga_d at 400 eV": 15.29, "H_h_GW and Ga_sv_GW at 900 eV": 14.25}, "error_in_%": {"H and Ga at 400 eV": -20.0, "H and Ga_d at 400 eV": 16.3, "H_h_GW and Ga_sv_GW at 900 eV": 8.4}}, {"distance_Å": 0.9, "all_electrons_eV": 6.834, "VASP_eV": {"H and Ga at 400 eV": 5.749, "H and Ga_d at 400 eV": 7.502, "H_h_GW and Ga_sv_GW at 900 eV": 7.04}, "error_in_%": {"H and Ga at 400 eV": -15.9, "H and Ga_d at 400 eV": 9.8, "H_h_GW and Ga_sv_GW at 900 eV": 3.0}}, {"distance_Å": 1.0, "all_electrons_eV": 2.784, "VASP_eV": {"H and Ga at 400 eV": 2.431, "H and Ga_d at 400 eV": 2.952, "H_h_GW and Ga_sv_GW at 900 eV": 2.808}}, {"distance_Å": 1.1, "all_electrons_eV": 0.194, "VASP_eV": {"H and Ga at 400 eV": 0.154, "H and Ga_d at 400 eV": 0.248, "H_h_GW and Ga_sv_GW at 900 eV": 0.201}}, {"distance_Å": 1.2, "all_electrons_eV": -1.443, "VASP_eV": {"H and Ga at 400 eV": -1.373, "H and Ga_d at 400 eV": -1.4, "H_h_GW and Ga_sv_GW at 900 eV": -1.435}}, {"distance_Å": 1.3, "all_electrons_eV": -2.453, "VASP_eV": {"H and Ga at 400 eV": -2.364, "H and Ga_d at 400 eV": -2.412, "H_h_GW and Ga_sv_GW at 900 eV": -2.446}}, {"distance_Å": 1.4, "all_electrons_eV": -3.049, "VASP_eV": {"H and Ga at 400 eV": -2.976, "H and Ga_d at 400 eV": -3.016, "H_h_GW and Ga_sv_GW at 900 eV": -3.04}}]}, "run_times": ["a free atom's levels in PySCF, in r²SCAN and then Hartree–Fock, to choose its frozen core, 2 runs (1 atoms): 2 to 3 s each on 16 vCPUs (AMD EPYC).", "all-electron runs of a free atom in PySCF: a search of its configurations in r²SCAN, and then LDA, PBE0, ωB97M-V, Hartree–Fock, MP2 and CCSD(T), 2 runs (1 atoms): 9 to 53 s each on 16 vCPUs (AMD EPYC).", "all-electron runs of the pair at each distance in PySCF: a search of its configurations in r²SCAN, and then LDA, PBE0, ωB97M-V, Hartree–Fock, MP2 and CCSD(T) (2 atoms): 1,033 s on 16 vCPUs (AMD EPYC).", "a search of the pair's configurations, in all-electron Hartree–Fock in PySCF (2 atoms): 41 s on 16 vCPUs (AMD EPYC).", "a wider search of the pair's configurations, in all-electron r²SCAN in PySCF (2 atoms): 48 s on 16 vCPUs (AMD EPYC).", "all-electron r²SCAN single points without spin in PySCF, of the pair and its atoms (2 atoms): 23 s on 16 vCPUs (AMD EPYC)."]}